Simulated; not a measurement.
{"formula": "YPd4In8", "space_group": "I4/mmm", "property": "relaxed structure and formation energy", "method": {"name": "r²SCAN", "program": "dft", "known_error": "On alloys and other crystals with few anions or none in our tests, it missed measured formation enthalpies by 0.05 eV per atom and volumes by 1.5% on average. Its competing phases and elements may have used any of our builds. Put on one zero, their energies agreed within 0.13 meV per atom in nine of ten, but about one magnetic run in fifty ended in another state."}, "notes": ["A learned potential took the relaxation's first steps, and DFT finished it. No distortion of lower symmetry was looked for, except any that an order of spins or orbitals brings, so the crystal may be unstable against one.", "The hull is built from a list of measured and predicted phases of these elements, in the same method. Most of those were relaxed by a learned potential and then loosely by DFT, which in a few left the potential's cell as it was.", "In our tests the cohesive energies of 22 transition metals missed by 0.4 eV per atom on average, and a compound carries its elements' errors in proportion.", "The states at the Fermi level are averaged over about 0.1 eV.", "A label such as In1 counts that element's sites, in the structure's order.", "The formation energy is relative to hcp Y (ferromagnetic in r²SCAN, unlike the real metal; the moments lower that metal by about 40 meV per Y atom), fcc Pd (ferromagnetic in r²SCAN, unlike the real metal; the moments lower that metal by about 10 meV per Pd atom) and tetragonal In.", "Our list of phases has no other structure of this formula, so none was compared."], "values": {"formation_energy_eV_per_atom": -0.501, "energy_above_hull_meV_per_atom": 80, "cohesive_energy_eV_per_atom": 3.56, "band_gap_eV": 0.0, "states_at_fermi_level_per_eV_per_atom": 0.31, "unenhanced_sommerfeld_coefficient_mJ_per_K2_per_mol_of_atoms": 0.74, "density_g_per_cm3": 9.03, "volume_Å3_per_atom": 20.27, "magnetic_order": "none", "dimensions_of_bonding": 3, "is_polar": false, "nearest_neighbours_Å": {"Pd–In": 2.8, "Y–In": 3.2}, "neighbours": {"Y": "12 In (4 at 3.20 and 8 at 3.59 Å) and 8 Pd at 3.66 Å", "Pd": "8 In (4 at 2.80 and 4 at 2.91 Å), 2 Pd at 2.92 Å and 2 Y at 3.66 Å [icosahedron]", "In1": "4 Pd at 2.91 Å, 9 In (5 at 3.08 to 3.12 and 4 at 3.65 Å) and 1 Y at 3.20 Å", "In2": "4 Pd at 2.80 Å, 6 In (2 at 2.96, 2 at 3.08 and 2 at 3.12 Å) and 2 Y at 3.59 Å [distorted icosahedron]"}, "lowest_mixture_of_other_formulas": [{"formula": "Pd2In3", "space_group": "P-3m1", "share_of_atoms": 0.494, "formation_energy_eV_per_atom": -0.556, "structure_is_from": "the Materials Project"}, {"formula": "YPd2In7", "space_group": "I4/mmm", "share_of_atoms": 0.33, "formation_energy_eV_per_atom": -0.517, "structure_is_by_analogy": true}, {"formula": "YPdIn2", "space_group": "I4mm", "share_of_atoms": 0.176, "formation_energy_eV_per_atom": -0.771, "structure_is_by_analogy": true}], "energy_above_that_mixture_meV_per_atom": 80}, "structure": {"cell": {"a": 9.502, "c": 5.839}, "sites": [["Y", "2a", 0, 0, 0], ["Pd", "8f", 0.25, 0.25, 0.25], ["In", "8i", 0.3368, 0, 0], ["In", "8j", 0.2799, 0.5, 0]], "relaxed_in": "r²SCAN", "before_relaxation": {"source": "a guess, made by putting other elements into a known structure and scaling its cell", "space_group": "I4/mmm", "cell": {"a": 9.588, "c": 5.902}, "sites": [["Y", "2a", 0, 0, 0], ["Pd", "8f", 0.25, 0.25, 0.25], ["In", "8i", 0.3479, 0, 0], ["In", "8j", 0.2795, 0.5, 0]]}}, "notes_on_the_results": {"notes": ["No lower state came from starting with parallel spins."]}, "run_times": {"relaxation_and_ground_state": ["The learned potential PET-MAD, first guess at the structure, which DFT may not use (13 atoms): 14 s on 4 vCPUs (AMD EPYC).", "r²SCAN single point, 5 runs (13 atoms): from 16 s (160 k-points, light settings) to 34 s (160 k-points, spin-polarised, light settings) on 4 vCPUs (Intel Xeon), summing to 2.1 min.", "r²SCAN relaxation, 2 runs (13 atoms, 4 steps): 10 s (160 k-points) and 17 s (360 k-points) on 16 vCPUs (Intel Xeon).", "r²SCAN single point with band energies (13 atoms, 160 k-points, bands at 84 k-points): 14 s on 16 vCPUs (Intel Xeon).", "Together these used 20 vCPU-minutes."]}}